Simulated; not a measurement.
{"material": "amorphous W₆₂Zr₂₁N₁₇", "family": "amorphous metals", "design": {"base": "W", "second": "Zr", "second_percent": 21, "third": "N", "third_percent": 17, "fourth": null, "fourth_percent": 0}, "nominal_atomic_percent": {"N": 17.0, "W": 62.0, "Zr": 21.0}, "method": "The learned potential PET-MAD-S 1.6 cooled 6 melts of about 100 atoms (starting temperature 4400 to 4500 K) at 97 to 300 K/ps, with its pressure corrected to DFT's, to 45% of their starting temperature, and then to 300 K in a few ps. r²SCAN then relaxed each glass's atoms and volume at 0 K. Where there is nitrogen, springs keep its atoms from pairing while a cell is hot, so a real melt might lose that nitrogen as gas. So fast a quench leaves more disorder than a real glass has, and the composition may really crystallise or unmix. VASP then calculated the cells in r²SCAN at one k-point, without spin. A cell counts as relaxed if no force is over 0.15 eV/Å. A learned potential proposes how the ions follow a strain, and directions in which it slides are pinned. That can leave one cell's modulus a fifth too high. The moduli are Voigt's averages, an upper bound. Neighbours are counted within the mean of their solid-angle shells (but within 0.4 Å of the sum of their covalent radii for a pair with N), and their means are over the atoms. The mean bond length averages each kind of bond's median. In the list of neighbours alone, the pairs of Zr with any metal are instead counted up to the first minimum in each pair's radial distribution function, pooled over our metallic glasses: 4.02 Å for W–Zr and 4.18 Å for Zr–Zr. Those minima are broad, and cutoffs that were 0.1 Å shorter would lower the count around Zr by 2%. The longest of those pairs needn't touch. Of the pairs that lie beyond the solid-angle shells, 43% are of two metal atoms that are bonded to the same N atom, and so are second neighbours, as in a nitride. The solid-angle shells leave out a large atom's furthest neighbours, so the mean coordination number is under this list's average of 12.3, and the mean bond length is shorter than it would be over this list's pairs. Counts up to those minima weren't in the check against measurements. The formation energy is from the elements' crystals and molecules, whose runs had their own cutoff and k-meshes, with no correction.", "check_against_measurements": {"summary": "Against measurements on amorphous metals, this method's mean error, and its root-mean-square error in a change, were: density 3% high and 9% (31 cases); Young's modulus 9% low and 17% (58 cases, and 2 with no value). Over amorphous materials of all sorts, they were 1% high and 2% for 50 bond lengths, and 1% high and 13% for 53 coordination numbers. No formation energy or thermal conductivity was compared. Magnetisations were compared almost only for alloys rich in Fe, Co and Ni. The spins start parallel, so a dilute alloy can keep a moment here and really be no ferromagnet, as Co₄₅Y₅₅ did, with 0.12 T.", "properties": {"density": {"bar": "missed, with an error in a change of 9%, against a bar of 5.5% and 80% for predicting no change", "least_change_taken_as_resolved": "10%"}, "Young's modulus": {"bar": "missed, with an error in a change of 17% (20% among films), against a bar of 11% and 81% for predicting no change", "least_change_taken_as_resolved": "22%"}}}, "known_limit": "The mean bond length averages each kind of bond's median length, by their numbers. So it isn't a true mean, and can't show a tail of long bonds.", "density_g_per_cm3": {"mean": 14.059, "standard_error": 0.03, "cells": 6}, "youngs_modulus_gpa": null, "mean_coordination": {"mean": 11.34, "standard_error": 0.065, "cells": 6}, "mean_bond_length_angstrom": {"mean": 2.845, "standard_error": 0.006, "cells": 6}, "formation_energy_ev_per_atom": {"mean": -0.067, "standard_error": 0.01, "cells": 6}, "reuss_lower_bound_on_youngs_modulus_gpa": null, "neighbours": {"N": {"W": {"number": 2.618, "median_distance_angstrom": 2.105}, "Zr": {"number": 2.922, "median_distance_angstrom": 2.28}}, "W": {"N": {"number": 0.714, "median_distance_angstrom": 2.105}, "W": {"number": 8.663, "median_distance_angstrom": 2.858}, "Zr": {"number": 3.321, "median_distance_angstrom": 3.158}}, "Zr": {"N": {"number": 2.346, "median_distance_angstrom": 2.28}, "W": {"number": 9.78, "median_distance_angstrom": 3.158}, "Zr": {"number": 4.236, "median_distance_angstrom": 3.356}}}, "notes_on_the_results": {"why_null": "Values of youngs_modulus_gpa and reuss_lower_bound_on_youngs_modulus_gpa that aren't known to be sound are left out.", "remarks": ["1 of the 6 melts showed Bragg peaks at first, and ended amorphous only when cooled again, faster."]}, "run_times": ["melt and quench on the learned potential PET-MAD-S 1.6 (with VASP's single points, to correct its pressure), 6 runs (98 to 105 atoms): 6,667 to 9,779 s each on 4 vCPUs (AMD EPYC).", "r²SCAN relaxation in VASP, 6 runs (98 to 105 atoms): 2,649 to 4,562 s each on 16 vCPUs (AMD EPYC, Intel Xeon).", "r²SCAN elastic constants in VASP, 6 runs (98 to 105 atoms): 1,259 to 4,164 s each on 16 vCPUs (AMD EPYC, Intel Xeon)."]}